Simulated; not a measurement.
{"material": "amorphous Sn₄₄Ga₂₉Si₂₇ oxide", "family": "amorphous oxide semiconductors", "design": {"base": "Sn", "second": "Ga", "second_percent": 29, "third": "Si", "third_percent": 27, "fourth": null, "fourth_percent": 0}, "nominal_atomic_percent": {"Ga": 10.16, "O": 64.97, "Si": 9.46, "Sn": 15.41}, "method": "One cell of this glass, which learned potentials quenched from the melt and DFT then relaxed. One cell's values scatter about the glass's. Springs kept the hot anions from pairing. So fast a quench leaves more disorder than a real glass has, and the composition may really crystallise or unmix. VASP then calculated the cells in r²SCAN+rVV10 at one k-point, without spin. A cell counts as relaxed if no force is over 0.15 eV/Å. A learned potential proposes how the ions follow a strain or a field, and directions in which it slides are pinned. That can leave one cell's modulus a fifth too high. The moduli are Voigt's averages, an upper bound. Neighbours are counted within 1.32 times the cation's usual distance to its three nearest anions, and their means are over the cations. The mean bond length averages each kind of bond's median. The formation energy is from the elements' crystals and molecules, whose runs had their own cutoff and k-meshes, with no correction. The electrons' responses are plain r²SCAN's. The spectrum is of independent electrons on a finer mesh, with the empty bands raised by HSE06's shift. Tauc's line is fitted where α is 30,000 to 200,000 per cm, and no gap is given where it ends well below the cells' lowest transitions. The index is at 633 nm, from ε∞ in a finite field, with that spectrum's dispersion.", "check_against_measurements": {"summary": "Against measurements on dense films and bulk glasses of oxides and oxynitrides, this method's mean error, and its root-mean-square error in a change, were: density 1% low and 5% (45 cases); Young's modulus 18% low and 21% (29 cases); index 1% high and 3% (34 cases); dielectric constant κ 3% low and 37% (76 cases); Tauc gap 13% low and 23% (31 cases, and 1 with no value). Over amorphous materials of all sorts, they were 1% high and 2% for 50 bond lengths, and 1% high and 13% for 53 coordination numbers. No formation energy or thermal conductivity was compared.", "properties": {"density": {"bar": "met", "least_change_taken_as_resolved": "12%"}, "Young's modulus": {"bar": "missed, with an error in a change of 21% (23% among films), against a bar of 11% and 64% for predicting no change", "least_change_taken_as_resolved": "26%"}, "refractive index": {"bar": "missed, with an error in a change of 4.1% among films, against a bar of 3.5% and 19% for predicting no change", "least_change_taken_as_resolved": "7%"}, "dielectric constant κ": {"bar": "missed, with an error in a change of 37% (45% among films), against a bar of 15% and 90% for predicting no change", "least_change_taken_as_resolved": "57%"}, "mean bond length": {"bar": "missed, with an error in a change of 2.7% among films, against a bar of 2% and 22% for predicting no change", "least_change_taken_as_resolved": "4%"}, "mean coordination number": {"bar": "missed, with an error in a change of 13% (15% among films), against a bar of 10% and 69% for predicting no change", "least_change_taken_as_resolved": "17%"}}}, "atoms_in_the_cell": {"Ga": 10, "O": 63, "Si": 9, "Sn": 15}, "density_g_per_cm3": 5.313, "youngs_modulus_gpa": 127.773, "mean_coordination": 5.088, "mean_bond_length_angstrom": 1.935, "formation_energy_ev_per_atom": -2.096, "static_dielectric_constant": 10.511, "refractive_index": 1.902, "bulk_modulus_gpa": 102.67, "shear_modulus_gpa": 49.425, "electronic_dielectric_constant": 3.499, "hse06_gap_between_levels_at_gamma_ev": 3.046, "failures": [], "structure_from_the_learned_potential": {"cubic_cell_side_angstrom": 10.548, "positions_angstrom": {"Ga": [[4.398, 2.458, 8.279], [6.494, 4.66, 7.585], [1.366, 2.713, 9.068], [8.029, 2.225, 2.707], [3.851, 2.954, 0.803], [1.867, 8.495, 7.436], [4.192, 10.124, 6.732], [3.87, 9.445, 3.854], [2.521, 5.246, 6.896], [9.426, 7.031, 2.081]], "O": [[0.764, 0.964, 4.467], [1.976, 4.578, 8.553], [9.05, 5.541, 0.995], [7.617, 1.12, 6.044], [7.36, 4.0, 2.398], [6.674, 0.447, 0.993], [4.876, 4.152, 8.193], [6.546, 3.88, 5.795], [10.515, 2.654, 6.333], [0.12, 8.201, 1.34], [8.463, 0.937, 8.693], [5.133, 1.115, 7.346], [3.923, 5.571, 5.803], [3.485, 8.003, 4.815], [8.834, 1.889, 0.939], [0.409, 1.049, 8.486], [1.798, 9.551, 10.53], [8.376, 0.393, 3.096], [4.416, 0.405, 4.808], [10.424, 3.625, 9.725], [5.894, 9.999, 9.273], [4.156, 4.675, 0.78], [4.89, 4.131, 3.617], [0.346, 0.389, 1.987], [0.016, 9.1, 4.194], [10.013, 10.349, 6.544], [4.447, 6.696, 9.557], [8.021, 9.139, 4.916], [1.312, 5.635, 0.974], [0.115, 6.183, 3.389], [7.27, 3.96, 10.317], [8.708, 5.023, 5.385], [7.804, 6.557, 3.235], [5.614, 9.382, 3.18], [6.404, 6.047, 0.938], [4.915, 1.905, 10.117], [4.475, 7.468, 1.353], [3.613, 1.791, 2.226], [1.315, 3.809, 2.728], [9.755, 7.266, 9.783], [10.028, 5.682, 7.763], [7.955, 3.429, 7.875], [5.378, 6.565, 3.876], [2.63, 2.045, 7.886], [8.01, 8.438, 1.53], [2.624, 2.453, 5.188], [3.511, 8.986, 8.172], [1.304, 4.699, 5.478], [4.116, 10.148, 0.55], [6.969, 6.381, 7.882], [2.334, 9.899, 2.944], [2.746, 6.01, 3.281], [2.324, 9.995, 6.289], [9.624, 7.752, 6.195], [9.771, 9.9, 10.169], [1.607, 6.904, 6.635], [9.23, 2.821, 4.043], [5.889, 9.478, 6.275], [8.401, 9.199, 8.07], [2.236, 2.237, 0.115], [6.334, 1.824, 3.669], [1.676, 7.391, 9.656], [0.393, 9.039, 8.443]], "Si": [[0.774, 10.29, 3.419], [3.8, 6.447, 4.445], [9.784, 10.315, 8.425], [7.603, 4.888, 1.03], [0.378, 8.522, 10.254], [1.396, 5.436, 2.562], [4.799, 6.077, 0.445], [9.502, 9.21, 5.451], [5.471, 0.366, 10.519]], "Sn": [[8.708, 7.186, 8.047], [0.755, 3.037, 4.408], [0.543, 5.62, 9.645], [2.259, 0.52, 1.178], [6.719, 4.997, 4.136], [10.431, 6.027, 5.628], [6.349, 7.708, 2.418], [8.616, 10.359, 1.206], [3.487, 8.384, 10.084], [8.486, 2.992, 5.968], [8.652, 2.726, 9.642], [6.901, 0.02, 7.646], [1.288, 1.117, 6.558], [6.727, 0.022, 4.49], [4.339, 2.341, 4.096]]}}, "structure_relaxed_by_dft": {"cubic_cell_side_angstrom": 10.533, "positions_angstrom": {"Ga": [[4.377, 2.446, 8.28], [6.459, 4.659, 7.566], [1.351, 2.707, 9.054], [8.018, 2.226, 2.7], [3.847, 2.963, 0.82], [1.857, 8.476, 7.412], [4.179, 10.104, 6.704], [3.867, 9.433, 3.84], [2.548, 5.21, 6.897], [9.419, 7.018, 2.076]], "O": [[0.763, 0.96, 4.455], [1.974, 4.557, 8.554], [9.039, 5.526, 0.982], [7.606, 1.115, 6.039], [7.35, 4.002, 2.399], [6.692, 0.441, 0.987], [4.825, 4.156, 8.157], [6.524, 3.871, 5.779], [10.493, 2.645, 6.327], [0.119, 8.213, 1.347], [8.432, 0.934, 8.688], [5.128, 1.111, 7.337], [3.944, 5.56, 5.798], [3.482, 8.0, 4.825], [8.827, 1.898, 0.942], [0.388, 1.055, 8.467], [1.798, 9.553, 10.501], [8.373, 0.389, 3.107], [4.404, 0.406, 4.807], [10.395, 3.625, 9.717], [5.869, 9.968, 9.268], [4.138, 4.687, 0.769], [4.884, 4.136, 3.591], [0.335, 0.393, 1.978], [0.019, 9.074, 4.189], [9.989, 10.328, 6.532], [4.46, 6.706, 9.525], [8.004, 9.103, 4.892], [1.312, 5.633, 0.974], [0.121, 6.172, 3.391], [7.235, 3.946, 10.304], [8.696, 5.015, 5.385], [7.808, 6.556, 3.238], [5.614, 9.376, 3.172], [6.395, 6.043, 0.945], [4.919, 1.908, 10.112], [4.474, 7.478, 1.345], [3.6, 1.793, 2.24], [1.335, 3.802, 2.724], [9.746, 7.259, 9.775], [10.01, 5.663, 7.763], [7.93, 3.431, 7.867], [5.382, 6.572, 3.878], [2.619, 2.02, 7.87], [7.999, 8.43, 1.512], [2.619, 2.445, 5.187], [3.504, 8.981, 8.151], [1.309, 4.676, 5.475], [4.114, 10.141, 0.566], [6.957, 6.375, 7.87], [2.327, 9.88, 2.93], [2.754, 6.014, 3.276], [2.302, 9.97, 6.258], [9.604, 7.73, 6.191], [9.759, 9.887, 10.146], [1.613, 6.873, 6.626], [9.22, 2.828, 4.035], [5.886, 9.452, 6.258], [8.379, 9.181, 8.058], [2.237, 2.236, 0.114], [6.326, 1.824, 3.669], [1.682, 7.384, 9.641], [0.389, 9.024, 8.423]], "Si": [[0.769, 10.266, 3.409], [3.805, 6.444, 4.447], [9.76, 10.3, 8.412], [7.588, 4.877, 1.026], [0.384, 8.519, 10.235], [1.404, 5.434, 2.562], [4.795, 6.084, 0.435], [9.482, 9.186, 5.439], [5.472, 0.366, 10.517]], "Sn": [[8.7, 7.176, 8.043], [0.753, 3.027, 4.399], [0.546, 5.61, 9.636], [2.26, 0.522, 1.175], [6.715, 4.999, 4.129], [10.425, 6.009, 5.631], [6.353, 7.705, 2.415], [8.643, 10.347, 1.219], [3.493, 8.387, 10.056], [8.473, 2.984, 5.965], [8.63, 2.722, 9.631], [6.881, 0.008, 7.639], [1.28, 1.111, 6.545], [6.725, 0.021, 4.486], [4.335, 2.35, 4.104]]}}, "run_times": ["melt and quench on the learned potential PET-MAD-S 1.6 (with VASP's single points, to correct its pressure), 6 runs (97 to 100 atoms): 1,839 to 3,565 s each on 16 vCPUs (AMD EPYC, Intel Xeon).", "r²SCAN+rVV10 relaxation in VASP, 6 runs (97 to 100 atoms): 469 to 2,550 s each on 16 vCPUs (AMD EPYC, Intel Xeon).", "r²SCAN response to a field in VASP, 4 runs (97 to 100 atoms): 950 to 2,567 s each on 16 vCPUs (AMD EPYC, Intel Xeon).", "r²SCAN+rVV10 force constants in VASP, 4 runs (97 to 100 atoms): 1,359 to 1,531 s each on 16 vCPUs (AMD EPYC).", "r²SCAN+rVV10 elastic constants in VASP, 6 runs (97 to 100 atoms): 1,904 to 2,618 s each on 16 vCPUs (AMD EPYC, Intel Xeon).", "HSE06 levels in VASP, 4 runs (97 to 100 atoms): 180 to 293 s each on 16 vCPUs (AMD EPYC, Intel Xeon).", "r²SCAN optical spectrum in VASP, 4 runs (97 to 100 atoms): 941 to 1,795 s each on 16 vCPUs (AMD EPYC, Intel Xeon)."]}